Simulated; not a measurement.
{"formula": "MgHgO2", "space_group": "R-3m", "property": "quasiparticle band gap", "method": {"name": "G₀W₀ from r²SCAN, without phonons or spin–orbit coupling, but for the values that name the coupling", "program": "dft", "known_error": "In our tests on 25 oxides such as SnO₂, CaO and LaAlO₃, G₀W₀ from r²SCAN missed 12 measured band gaps by 0.4 eV on average, either way, and lay 0.3 above 13 edges of absorption."}, "notes": ["G₀W₀ from r²SCAN falls short by 0.4 eV in AgI, 0.5 in ZnO and, at worst, 1.35 in CdF₂.", "For the gap with spin–orbit coupling, each band edge is moved as the coupling moves it in r²SCAN.", "Excitons absorb light below this gap: by some tens of meV in a covalent semiconductor, by up to several tenths of an eV in an oxide, and by 1 to 4 eV where molecular ions or separate groups, such as NO₂⁻ or VO₄³⁻, hold them.", "The DFT code gives the quasiparticle levels, and our own scripts extrapolate them in plane waves and k-points and interpolate them onto a denser mesh of k-points.", "Coordinates of k are in the reciprocal axes of the conventional cell."], "values": {"band_gap_eV": 3.59, "gap_type": "indirect", "valence_top_at": "zone-boundary point k = (0, 0, 1.5)", "conduction_bottom_at": "near k = (0.48, 0, 0.97)", "least_direct_gap_eV": 4.08, "least_direct_gap_at": "near k = (0.48, 0, 1.33)", "numerical_error_eV": 0.1, "quasiparticle_weight_at_valence_top": 0.74, "quasiparticle_weight_at_conduction_bottom": 0.82, "gap_between_the_same_states_in_r²SCAN_eV": 2.41, "gap_between_the_same_states_with_bare_exchange_eV": 10.8, "band_gap_with_spin_orbit_eV": 3.45, "least_direct_gap_with_spin_orbit_eV": 4.0}, "structure": {"cell": {"a": 3.199, "c": 18.042}, "sites": [["Mg", "3a", 0, 0, 0], ["Hg", "3b", 0, 0, 0.5], ["O", "6c", 0, 0, 0.3905]], "relaxed_in": "r²SCAN", "starting_structure": "a calculated one, made by putting other elements into a structure from the Materials Project or the Crystallography Open Database and relaxing it with the learned potential PET-OMat"}, "ground_state": {"method": "r²SCAN", "program": "dft", "energy_above_hull_meV_per_atom": 0, "band_gap_eV": 2.4, "band_gap_with_spin_orbit_eV": 2.27, "magnetic_order": "none"}, "notes_on_the_results": {"notes": ["On 128 k-points, with the screening and the empty bands cut off at 100 eV, G₀W₀'s gap is an unconverged 3.10 eV. Extrapolating the mesh, from 50 and 128 points, changes that by −0.02 eV. Extrapolating the basis, by runs with harder PAW files and cutoffs of up to 400 eV on a coarser mesh, and by a remainder that is fitted to higher cutoffs in small cells, changes it by +0.50 eV. An edge lies between the mesh's points, where the correction is interpolated. The numerical error is about ±0.10 eV, mostly from the basis."]}, "run_times": {"this_property": ["G₀W₀@r²SCAN quasiparticle energies with their ground state, 6 runs (4 atoms): from 8 s (16 k-points, 142 bands, 100 eV screening cutoff) to 28 s (16 k-points, 989 bands, 400 eV screening cutoff) on 4 vCPUs, summing to 93 s.", "r²SCAN single point with band energies, 2 runs (4 atoms, 196 k-points): 2 s (bands at 3 k-points) and 4 s (bands at 24 k-points) on 4 vCPUs.", "r²SCAN+SOC single point with band energies (4 atoms, 196 k-points, with a search for the band edges over many further k-points): 8 s on 4 vCPUs (Intel Xeon Platinum 8488C).", "Together these used 7.1 vCPU-minutes."]}}